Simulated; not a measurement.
{"formula": "PtIn2", "space_group": "Fm-3m", "property": "plasma frequency and Fermi velocity", "method": {"name": "r²SCAN", "program": "The DFT code and BoltzTraP2 26.3.1", "known_error": "In our tests on 28 metals, its plasma frequencies missed the measured ones by 13% in the median and were mostly too high, most of all in the magnets Fe and FeSn, at 1.7 and 2.6 times the measured."}, "notes": ["BoltzTraP2 interpolated the bands from 120 irreducible k-points. The sums over the Fermi surface are at 300 K, without spin–orbit coupling. The plasma frequency is Drude's, unscreened. All electrons are taken to have one mean free path λ, which isn't calculated. Correlations that make electrons heavier are left out."], "structure": {"cell": {"a": 6.404}, "sites": [["Pt", "4a", 0, 0, 0], ["In", "8c", 0.25, 0.25, 0.25]], "relaxed_in": "r²SCAN", "starting_structure": "a measured one from the Crystallography Open Database"}, "values": {"plasma_frequency_eV": 8.03, "rms_fermi_velocity_1e5_m_per_s": 12.1, "resistivity_times_mean_free_path_1e-16_ohm_m2": 9.48}, "ground_state": {"method": "r²SCAN", "program": "dft", "energy_above_hull_meV_per_atom": 0, "magnetic_order": "none"}, "run_times": {"this_property": ["r²SCAN single point with band energies, 3 runs (3 atoms, 9×9×9 k-mesh): from 2 s (bands at 47 k-points) to 5 s (bands at 320 k-points) on 4 vCPUs (AMD EPYC), summing to 10 s.", "BoltzTraP2, band interpolation and Boltzmann transport, 2 runs (3 atoms, 3 bands): 7 s (47 irreducible k-points) and 8 s (120 irreducible k-points) on 4 vCPUs (AMD EPYC).", "Together these used 1.7 vCPU-minutes."]}}